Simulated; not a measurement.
{"formula": "Hf3GeO8", "space_group": "I-42m", "property": "point defect", "of": {"defect": "interstitial O"}, "method": {"name": "HSE06 supercell at one k-point, with the atoms held where r²SCAN left them after a search in PBEsol, and corrected for its size", "program": "VASP 6.6.1, with our DFT code for the band gap and the permittivities, and pydefect 0.10.1 for the correction", "known_error": "This sort of defect wasn't checked systematically, but donors' levels deeper than 0.1 eV were 0.3 eV from measured ones on average, and anion vacancies' 0.5 eV."}, "notes": ["Charges from +2 to −2 were calculated, in a supercell of 60 atoms whose images lie 9.5 Å apart. There, at one mean-value k-point, away from Γ, VASP relaxed 16 defect structures with PBEsol, and then, with r²SCAN, the best at each charge that the defect held. A relaxation stops, often at its first step in the second functional, once it is predicted to gain under 4 meV more in the first or 8 meV in the second, and that gain is counted. One that runs out of steps may have up to 50 meV left. The size correction (after Kumagai and Oba) uses a static permittivity of 15 to 26 by axis.", "Each charge's spin was chosen in PBEsol, at a k-point that splits degenerate levels, so a higher one may be the true one. Only its likeliest places were calculated, so a lower one may have been missed. Only the nearest neighbours are listed, so longer bonds may be left out.", "The remaining notes are on the crystal's structure and ground state.", "The gap in r²SCAN is typically 20 to 30% too narrow, by our tests."], "caution": "Some of these results are doubtful; see the notes after them.", "values": {"host_band_gap_eV": 6.38, "stable_charges": [2, 1, 0, -2], "transition_levels": [{"charges": "+2/+1", "above_valence_band_eV": 0.79, "below_conduction_band_eV": 5.59}, {"charges": "+1/0", "above_valence_band_eV": 0.81, "below_conduction_band_eV": 5.57}, {"charges": "0/-2", "above_valence_band_eV": 2.69, "below_conduction_band_eV": 3.7}]}, "structure": {"cell": {"a": 4.984, "c": 10.442}, "sites": [["Hf", "2a", 0, 0, 0], ["Hf", "4d", 0, 0.5, 0.25], ["Ge", "2b", 0, 0, 0.5], ["O", "8i", 0.1966, 0.1966, 0.1599], ["O", "8i", 0.2148, 0.2148, 0.4113]], "relaxed_in": "r²SCAN", "starting_structure": "a calculated one from the Materials Project"}, "ground_state": {"method": "r²SCAN", "program": "our DFT code", "energy_above_hull_meV_per_atom": 12, "magnetic_order": "none"}, "notes_on_the_results": {"notes": ["VASP then ran HSE06 on five of the defect's structures and on the perfect cell, with the atoms held. Those are the states that were stable in r²SCAN or might become so, and the hybrid hasn't tested any other charge. The valence-band top is the perfect cell's highest level, moved by r²SCAN's step from its k-point to the true top, and the gap of 6.4 eV is HSE06's by our DFT code. These values leave out spin–orbit coupling, which narrows the ground state's gap by 0.04 eV.", "As the Fermi level rises through the gap, the defect's charge goes from +2 to +1, then 0, then −2. (+2/+1) lies 0.79 eV above the valence-band top and 5.59 eV below the conduction-band bottom. (+1/0) lies 0.81 eV above the valence-band top and 5.57 eV below the conduction-band bottom. (0/−2) lies 2.69 eV above the valence-band top and 3.70 eV below the conduction-band bottom. It takes more than one electron at once (negative U), and there the charge −1 lies 0.42 eV higher.", "Counting from the valence-band top, the study from r²SCAN's energies, in the same gap, has (+2/+1) at 0.54 eV; (+1/0) at 0.93 eV; (0/−2) at 2.53 eV.", "At a charge of −2, it has 1 Ge at 1.89 Å, 3 Hf at 2.14 to 2.71 Å and 1 O at 2.27 Å, and one O atom has moved 1.1 Å away from it. At a charge of 0, it has 1 O at 1.45 Å, and one O atom has moved 0.9 Å away from it. At a charge of +1, with one unpaired electron and 68% of the atoms' spin on two O, it has 1 O at 1.36 Å. At a charge of +2, it has 2 O at 1.40 to 1.53 Å.", "At a charge of +2, HSE06 leaves a force of 1.2 eV/Å, net of any in the perfect cell, on an atom, so that state might gain up to some tenths of an eV by relaxing.", "The charge +1 is stable by only 0.01 eV, which is within this method's error, so it may not be stable at all. In the study in r²SCAN, the last hole at a charge of +2 is bound hardly more deeply, if at all, than one that traps itself in the perfect crystal, which gains 0.49 eV with its self-interaction avoided. So it may belong or pass to the host, and that charge may not be stable. HSE06 often makes so wide a gap too narrow, by a few tenths of an eV or, in the widest, by over 2 eV, so levels may lie further from one edge or both than is given, and one just inside the true gap may be missed."]}, "run_times": {"this_property": ["Our DFT code, HSE06 single point with band energies (12 atoms, 75 k-points, bands at 6 k-points): 70 s on 16 vCPUs (AMD EPYC).", "Our DFT code, r²SCAN single point with band energies (12 atoms, 147 k-points, bands at 4 k-points): 12 s on 4 vCPUs (Intel Xeon Platinum 8259CL).", "Our DFT code, r²SCAN DFPT Γ-point phonons, permittivity and Born charges with their ground state (12 atoms, 75 k-points, further k-points of its own for the field's response): 65 s on 4 vCPUs (Intel Xeon 6975P-C).", "pydefect, finite-size charge corrections, 19 runs: 2 to 6 s each on 4 vCPUs, summing to 55 s.", "Its runs, timed or not, include those on the perfect crystal, and the semilocal search for the defect's structures."]}}